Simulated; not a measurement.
{"formula": "TiAu5Zn4", "space_group": "Pmmm", "property": "Bader charges", "method": {"name": "r²SCAN, with Bader's analysis of the density", "program": "our DFT code", "known_error": "In our tests on over 100 crystals, our DFT code's and VASP's mean charges of an element differed by 0.01 e in the median, and by about 0.3 e at most, in perchlorates, where our DFT code's match a calculation with all the electrons."}, "notes": ["Sites are numbered by element in the order of the structure's list, and are given only where an element's atoms differ by 0.05 e or more.", "A Bader charge is not an oxidation state: in a salt it's usually smaller, and in an alloy it also counts how the atoms share the space.", "Our own script averages the atoms' charges, and gives any maximum of the density on a bond between two like atoms of a non-metal or metalloid to those atoms.", "Electrons between the atoms, as in an electride, count as an atom's unless the density has a maximum there.", "The values leave out spin–orbit coupling.", "The remaining notes are on the crystal's structure and ground state.", "r²SCAN can give a metal moments that are too large, or that the real one lacks, and can choose the wrong order."], "caution": "The crystal's structure or ground state is in some doubt; see the notes after the results.", "values": {"mean_charges_e": {"Ti": 1.44, "Au": -0.77, "Zn": 0.6}, "charges_of_unlike_sites_e": {"Au1": -0.65, "Au2": -0.6, "Au3": -1.01, "Au4": -0.61, "Au5": -0.97, "Au6": -0.64}, "mean_basin_volumes_Å3": {"Ti": 10.6, "Au": 20.6, "Zn": 11.4}}, "structure": {"cell": {"a": 3.081, "b": 6.224, "c": 16.576}, "sites": [["Ti", "2m", 0, 0.2279, 0], ["Au", "1d", 0.5, 0, 0.5], ["Au", "1h", 0.5, 0.5, 0.5], ["Au", "2s", 0.5, 0, 0.1139], ["Au", "2s", 0.5, 0, 0.2989], ["Au", "2t", 0.5, 0.5, 0.0993], ["Au", "2t", 0.5, 0.5, 0.309], ["Zn", "4u", 0, 0.2429, 0.4018], ["Zn", "4u", 0, 0.2669, 0.2047]], "relaxed_in": "r²SCAN", "starting_structure": "a calculated one from the Alexandria database"}, "ground_state": {"method": "r²SCAN", "program": "our DFT code", "energy_above_hull_meV_per_atom": 15, "magnetic_order": "antiferromagnetic", "kind_of_order_is_decided_in_this_method": false}, "notes_on_the_results": {"notes": ["The remaining notes are on the crystal's structure and ground state.", "The crystal's relaxation began in space group P4/mmm with 10 atoms in the primitive cell, and didn't keep that symmetry.", "The magnetic order is undecided, since the lowest states are too close to rank with confidence.", "Against the structure on which the magnetic orders were first compared, the lowest one's relaxation shifts atoms by up to 0.14 Å."]}, "run_times": {"this_property": ["Our DFT code, r²SCAN single point with Bader charges (40 atoms, 128 k-points, spin-polarised): 3.1 min on 16 vCPUs (AMD EPYC)."]}}